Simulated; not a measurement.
{"formula": "YN", "space_group": "Fm-3m", "property": "the cohesive energy, and the share of it that comes from correlation", "method": {"name": "AFQMC on cohesion, starting from the crystal as relaxed in r²SCAN", "program": "Our DFT code; VASP 6.6.1", "as_run": ["Our DFT code calculated the energy by auxiliary-field quantum Monte Carlo (AFQMC) for the structure that r²SCAN relaxed, in a supercell of 8 atoms at one k-point, with a basis made from PBEsol's orbitals. VASP carried it to the infinite crystal by the random-phase approximation (RPA) on Hartree–Fock orbitals."], "by_quantity": ["cohesive energy: AFQMC"], "in_general": "Auxiliary-field quantum Monte Carlo (AFQMC), without a constraint, in a supercell of up to 168 electrons, carried to the infinite crystal by Hartree–Fock and the random-phase approximation (RPA). It leaves out vibrations and spin–orbit coupling. Our DFT code does the random walk, with harder atomic datasets than a ground state's, at their own cutoff. VASP gives Hartree–Fock and the RPA. Our own scripts choose the supercells, extrapolate in the basis and the k-mesh, and add the parts.", "caveats": ["The error is judged from tests against measurements, the walk's noise and the supercell's shape."]}, "notes": ["Our DFT code calculated the energy by auxiliary-field quantum Monte Carlo (AFQMC) for the structure that r²SCAN relaxed, in a supercell of 8 atoms at one k-point, with a basis made from PBEsol's orbitals. VASP carried it to the infinite crystal by the random-phase approximation (RPA) on Hartree–Fock orbitals.", "All of these leave out spin–orbit coupling, which lowers a free atom of Y. That would make a measured cohesive energy lower by up to 0.02 eV per atom, which the error doesn't include.", "The error is judged from tests against measurements, the walk's noise and the supercell's shape. Much of it cancels between two forms of one formula, whose corrections have differed by about 0.02 eV per atom in our runs. The walk had 182 orbitals, and was carried to a complete basis by walking with more for each electron in a cell of 2 atoms."], "caution": "Some of these results are doubtful; see the notes after them.", "values": {"cohesive_energy_by_AFQMC_in_eV_per_atom": 6.51, "correction_by_AFQMC_to_the_cohesive_energy_in_eV_per_atom": 0.1, "share_of_the_cohesive_energy_that_comes_from_correlation_in_%": 37}, "structure": {"cell": {"a": 4.896}, "sites": [["Y", "4a", 0, 0, 0], ["N", "4b", 0.5, 0.5, 0.5]], "relaxed_in": "r²SCAN", "starting_structure": "a measured one from the Crystallography Open Database"}, "notes_on_the_results": {"notes": ["Cohesive energy by AFQMC: 6.51 ± 0.16 eV per atom, from free atoms that are calculated in the same way, without zero-point motion.", "r²SCAN itself gives 6.41 eV per atom, so the correction by AFQMC is 0.10 ± 0.16.", "That correction is no more than its error, so it doesn't settle whether the two methods disagree.", "On the same structure, Hartree–Fock gives 4.13 eV per atom, and with the RPA's correlation on its orbitals it gives 6.06. The walk adds 0.45 to that, since the RPA overstates the free atoms' correlation more than the crystal's. So correlation gives 37 ± 2% of the cohesive energy.", "In the walk of a free atom of Y, our DFT code warned that another state lies near, and the error allows 0.3 eV for each such atom."], "on_the_method": {"uncertainty_of_the_calculation": {"cohesive energy": "0.16 eV per atom"}}}, "run_times": {"this_calculation": ["Our DFT code, PBEsol ground state (2 atoms, 5×5×5 k-mesh): 1 s on 4 vCPUs (Intel Xeon).", "Our DFT code, free-projection AFQMC energy with its PBEsol orbitals (8 atoms, 1 k-point, 56 correlated electrons, 182 orbitals, statistical error of 1.1 meV per atom): 3.1 min on 32 vCPUs (AMD EPYC).", "Our DFT code, free-projection AFQMC energy with its PBEsol orbitals, 3 runs (2 atoms, 1 k-point, 14 correlated electrons): from 32 s (46 orbitals, statistical error of 2.0 meV per atom) to 2.8 min (161 orbitals, statistical error of 2.7 meV per atom) on 16 vCPUs (Intel Xeon), summing to 4.3 min."]}}